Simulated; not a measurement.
{"formula": "MnIr4Al5", "space_group": "P4/mmm", "property": "electric field gradients and quadrupole couplings", "method": {"name": "r²SCAN", "program": "dft", "known_error": "These runs use the DFT code's usual PAW data, as the ground state did."}, "notes": ["The gradients are for atoms at rest. Vzz is the tensor's principal value of largest size. A coupling is the size of eQVzz/h, for the isotope's tabulated quadrupole moment Q (Stone, IAEA, INDC(NDS)-0833, 2021). A site's number counts its element's sites in the structure's order.", "Spin–orbit coupling is left out, which can move the gradients at and beside Ir. In our tests it moved some heavy elements' by next to nothing, and Bi's in Bi₂Se₃ by over half.", "The gradients are those of the magnetic state, whose order, uneven filling of the orbitals or slight distortion can give a site a gradient or an asymmetry that the structure's symmetry forbids. Where it makes a site's atoms differ, the largest is given. An NQR line leaves out the hyperfine field of that order, which would split it.", "The remaining notes are on the crystal's structure and ground state.", "r²SCAN can give a metal moments that are too large, or that the real one lacks, and can choose the wrong order."], "caution": "Some of these results are doubtful; see the notes after them.", "structure": {"cell": {"a": 2.949, "c": 15.527}, "sites": [["Mn", "1a", 0, 0, 0], ["Ir", "2g", 0, 0, 0.2054], ["Ir", "2g", 0, 0, 0.4023], ["Al", "1d", 0.5, 0.5, 0.5], ["Al", "2h", 0.5, 0.5, 0.1047], ["Al", "2h", 0.5, 0.5, 0.3026]], "relaxed_in": "r²SCAN", "starting_structure": "a calculated one from the Alexandria database"}, "values": {"sites": {"Mn": {"Vzz_1e21_V_per_m2": 2.68, "asymmetry": 0.0, "isotope": "55Mn", "quadrupole_coupling_size_MHz": 21.4, "highest_NQR_line_MHz": 6.41}, "Ir1": {"Vzz_1e21_V_per_m2": 6.24, "asymmetry": 0.0, "Vzz_axis": "along c", "isotope": "191Ir", "quadrupole_coupling_size_MHz": 123, "highest_NQR_line_MHz": 61.6}, "Ir2": {"Vzz_1e21_V_per_m2": 7.27, "asymmetry": 0.0, "Vzz_axis": "along c", "isotope": "191Ir", "quadrupole_coupling_size_MHz": 144, "highest_NQR_line_MHz": 71.8}, "Al1": {"Vzz_1e21_V_per_m2": 0.02}, "Al2": {"Vzz_1e21_V_per_m2": -0.54, "asymmetry": 0.0, "isotope": "27Al", "quadrupole_coupling_size_MHz": 1.92, "highest_NQR_line_MHz": 0.575}, "Al3": {"Vzz_1e21_V_per_m2": -0.05, "asymmetry": 0.0, "isotope": "27Al", "quadrupole_coupling_size_MHz": 0.168, "highest_NQR_line_MHz": 0.05}}}, "ground_state": {"method": "r²SCAN", "program": "dft", "energy_above_hull_meV_per_atom": 35, "magnetic_order": "antiferromagnetic"}, "notes_on_the_results": {"notes": ["At Ir2, a coarser mesh of k-points changes the gradient by 8%.", "By Löwdin's projections in the DFT code, Ir1's d orbitals hold 8.21 electrons, and dxy + dx²−y² − (dxz + dyz)/2 − dz² is −0.06, with z along the axis of Vzz; Ir2's d orbitals hold 8.20 electrons, and dxy + dx²−y² − (dxz + dyz)/2 − dz² is −0.01, with z along the axis of Vzz. These counts move charge from anions to cations, so they compare only between sites with like neighbours, and to about 0.03 electron. A positive imbalance makes Vzz more positive, but uneven p orbitals, which aren't counted, often outweigh it.", "The gradient at Ir1 and Ir2 is less sure than the known error says.", "At Mn, Al1, Al2 and Al3, a coarser mesh of k-points may change the gradient by up to a quarter, or by 0.04 × 10²¹ V/m² where it is small.", "At Al1 the asymmetry comes out as 0.00, and 27Al's coupling and highest NQR line as 0.057 and 0.017 MHz. Only Vzz is given as a value, and it shows only that the gradient is near zero, since in a metal so small a one may be mostly the k-mesh's noise."]}, "run_times": {"this_property": ["r²SCAN single point with electric field gradients (20 atoms, 676 k-points, spin-polarised): 1.9 min on 16 vCPUs (Intel Xeon).", "r²SCAN single point with electric field gradients on a coarser k-mesh as a check (20 atoms, 324 k-points, spin-polarised): 72 s on 4 vCPUs (Intel Xeon).", "r²SCAN single point (20 atoms, 338 k-points, spin-polarised): 29 s on 16 vCPUs (AMD EPYC).", "Together these used 43 vCPU-minutes."]}}